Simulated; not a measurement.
{"defect": "a dangling bond on Si, backed by two Si and one O", "passivant": "F", "place": "0.6 Å into the Si from interface 4, the lower (001) face of Si under SiO₂", "stack": "HfO₂/SiO₂ on Si(001) (model 2)", "series": ["one dangling bond's passivants (at H114, a dangling bond on Si, backed by two Si and one O) in a stack of HfO₂/SiO₂ on Si(001) (model 2), by the passivant", "F on the dangling bonds in a stack of HfO₂/SiO₂ on Si(001) (model 2)"], "model": "The clean cell has 289 atoms and is 10.9 × 10.9 Å in the plane. It repeats 16 Å of Si, 6 Å of amorphous SiO₂, 11 Å of amorphous HfO₂ and 6 Å of amorphous SiO₂, with no vacuum. The cell is a periodic stack of 16 Å of Si(001), at its own r²SCAN lattice in the plane, and 11 Å of amorphous HfO₂, of about 9.3 g/cm³, with 6 Å of amorphous SiO₂ between them on each side. The channel's two faces have 24 Si–O and 4 Si–H bonds, and 2 Si–Si between their own atoms. The film has just enough oxygen to close every shell. The learned potentials NEP89 and PET-MAD melted the film and cooled it over about 160 ps, with restraints that kept the faces' chosen bonds, the layers and a small dipole, and kept it from crystallising. It was chosen from several such quenches for a clean gap and a weak field in the channel, in r²SCAN. r²SCAN made and undid 48 defects in it, to let it settle, and relaxed its atoms and its period. A real interface has many local structures, and this is only one model. The disorder of so small a cell leaves a built-in field of about 0.6 V/nm in the film, in HSE06, which shifts its levels with depth.", "method": "Plane-wave PAW DFT in our DFT code, with waves that fade out about a cutoff of 510 eV and end at 561, the one k-point (¼, ¼, ¼) and 0.01 eV of Gaussian smearing. The meta-GGA r²SCAN and the screened hybrid HSE06 each relaxed all the atoms, at a fixed lattice. The learned potential PET-MAD, which knows no charge, relaxed 10 starts of the bare defect and 40 with the passivant, and proposed their forms. Rough neutral single points, and then the relaxed states' orbitals, suggested which charges could be stable with the Fermi level between about -1.6 and 2.7 eV on HSE06's scale below. No charge past ±4 was tried, nor past ±2 in a cell that differs from the clean one only by an O atom or an added H. r²SCAN relaxed the likeliest forms, and any that were built by rule, with the charge +1, 0 or −1 when bare and 0 with the passivant. In each charge that the passivated one held, it also relaxed any new form among the lowest two that another learned potential found from those forms and 32 or more distortions. For the passivated defect that search had two rounds, whose starts and forms are counted together, repeats included. The second had more and other distortions, and handed up to twice as many forms to r²SCAN. HSE06 relaxed the lowest of them, and further starts. Each charge's lowest state was then solved again with a free spin and a search for lower electronic states. A charge counts only if it stays at the defect, and its periodic images are removed by this study's own solution of Komsa and Pasquarello's model for layered dielectrics. The single points are only of the charges that HSE06 holds. So small a cell can't show a shallow level. A layer's band edges are calculated apart, in the same functional on a k-mesh, and lined up by the potential at its inner atoms. They are the bulk material's, and lack a thin layer's confinement, though a monolayer's are those of the lone sheet. A crystal's have r²SCAN's shift from spin–orbit coupling, which nothing else has, and a glass's lie in the tails of its bands. No energy has vibrations or temperature.", "known_errors": "Against 10 measured activation energies of H₂'s reaction with dangling bonds and of the H's loss, with zero-point terms, HSE06 was 0.35 eV off on average (16% of their size). That missed our marks, but beat predicting no change between like cases. The others' mean misses were: HISS 0.36 eV (17%), r²SCAN 0.39 eV (18%). At the Si and Ge of a channel, its barriers counted from H₂ in the gas were on average 0.33 eV too low (21%), and its energies to free an H atom 0.48 eV too high (18%). Some of the measured barriers count from H₂ dissolved in the oxide, which could move that first error by 0.1 eV (6%) either way. Those are all in Si, SiGe, SiC or SiO₂, and no other material's, passivant's or step's energy was checked. r²SCAN's anharmonic X–H stretches were on average 2.6% from 12 measured ones, some of them on free surfaces. That failed our check, as it did no better between like cases than predicting no change. Against 10 measured levels of dangling bonds at Si and SiC under SiO₂, HSE06 was 0.58 eV off on average (28% of the gap). That failed our check, as it did no better between like cases than predicting no change. On Si its +1/0 levels were on average 0.31 eV too low (28%), and its 0/−1 levels 0.13 eV too high (12%). On SiC those of a C adatom over a second-layer C, which may not be the measured centre, were 2.01 eV too high (62%). Against 46 measured levels of main-group defects in bulk crystals, placed in the middle of such stacks' channels, HSE06 gave a value for 43, and was 0.13 eV off on average (7% of the gap). That missed our marks, but beat predicting no change between like cases. Against 24 measured levels of transition metals placed likewise, HSE06 was 0.18 eV off on average (13% of the gap). That passed our check. Against 9 measured levels in insulators, which are less surely assigned, HSE06 gave a value for 7, and was 0.54 eV off on average (8% of the insulator's calculated gap), mostly too low. That missed our marks, but beat predicting no change between like cases. Against 36 measured valence offsets at insulators, HSE06 was 0.73 eV off on average (36% of their size), mostly too low. That missed our marks, but beat predicting no change between like cases. HSE06's isotropic hyperfine couplings were a median of 22% from 9 measured ones. That missed our marks, but beat predicting no change between like cases. This stack's HSE06 barrier for holes from Si into amorphous SiO₂, as a mean over its interfaces, is 0.63 eV (14%) under the median of 4 laboratories' measurements. This stack's HSE06 barrier for holes from amorphous HfO₂ into amorphous SiO₂, as a mean over its interfaces, is 0.32 eV (32%) under the median of 2 laboratories' measurements. This stack's HSE06 barrier for electrons from the valence edge of Si into amorphous SiO₂, as a mean over its interfaces, is 0.60 eV (14%) under the median of 2 laboratories' measurements. A 4×4 k-mesh moved r²SCAN's formation energies of seven defects by up to 0.03 eV (about 1%) in a stack on Si that is 12 Å wide, and a Si vacancy's by 0.18 eV (about 5%) in one of 11 Å. The search for forms had one round unless the method says two, and it can miss a lower one, above all in a glass. After one round, a harder search put some charge over 0.1 eV lower in r²SCAN in 18 of 70 random defects, by 0.55 eV on average (19% of those formation energies) and up to 1.3. After two, a third round did so in 8 of 50 others, by 0.47 eV on average (23% of those formation energies) and up to 1.0. A state with fewer than two unpaired electrons had our DFT code's light search for lower electronic states, and its standard one lowered none of 180 such states. In 139 defects, VASP's r²SCAN levels on the same structures differed by 0.02 eV on average (0.8% of the first layer's HSE06 gap). In 73 cases drawn at random, a wider search from another seed found a passivated form over 0.1 eV lower in r²SCAN for 21, by up to 3.44 eV (74% of its binding energy). In 69 cases, VASP's r²SCAN binding energy on the same structures differed by 0.03 eV on average (0.5%).", "notes": ["The stack was built round an H atom at this site, so a larger passivant may have less room than one that was there as the insulator grew.", "In each charge the search preferred forms in which the passivant stays as a cap on that atom. One with other bonds can be lower.", "The lone interstitial: In HSE06's charge +1 it brings the new bonds Si55–F290 and Si64–F290. In HSE06's charge −1 it brings the new bond Si57–F290.", "Bare: At a level outside the gap of Si, one of the two charges would in time give its carrier to those bands. It stays at the defect here, since this thin cell's gap is wider or its own atoms hold it.", "With the passivant: No other charge was run, as no form had an orbital at the defect that could take one in that range. This cell can't show a shallow level.", "With the passivant: The defect may have further levels in its own layer's wider gap, since a charge whose orbital lies in the bands of Si can't be kept on it here."], "conventions": "Edges, levels and orbitals count from each functional's own valence edge of Si, where that layer comes nearest to the bare defect, though a lone interstitial inside that layer counts from the edge at its own place. A built-in field makes that edge vary with depth, which moves any energy that changes the charge. A binding energy is what it takes to remove the passivant, and a reaction energy is negative where passivation gives energy off. An energy at an edge or at mid-gap has the Fermi level there in Si, and each defect in its lowest held charge. Atoms keep their numbers in the clean stack, added ones follow those, and z runs across the layers. Each near atom is at its periodic image nearest the defect, so a bond may cross the cell's edge. An IAO charge is an atom's charge in our DFT code's intrinsic atomic orbitals.", "band_edges_eV": {"HSE06": {"Si": {"valence": 0.0, "conduction": 1.13}, "amorphous HfO₂": {"valence": -2.74, "conduction": 2.82}, "amorphous SiO₂": {"valence": -3.71, "conduction": 3.76}}, "HISS": {"Si": {"valence": 0.0, "conduction": 1.41}, "amorphous HfO₂": {"valence": -3.12, "conduction": 3.24}, "amorphous SiO₂": {"valence": -4.2, "conduction": 4.34}}, "TASK": {"Si": {"valence": 0.0, "conduction": 1.0}, "amorphous HfO₂": {"valence": -2.5, "conduction": 2.81}, "amorphous SiO₂": {"valence": -3.48, "conduction": 5.02}}, "r²SCAN": {"Si": {"valence": 0.0, "conduction": 0.76}, "amorphous HfO₂": {"valence": -2.27, "conduction": 2.18}, "amorphous SiO₂": {"valence": -3.13, "conduction": 3.24}}, "G₀W₀ from HSE06, in the bulk crystal, on HSE06's scale, with no like correction to the defect's levels": {"known_error": "G₀W₀'s edges aren't shown to be better than the hybrids'. It has no vertex terms or vibrations, its gap of Si is 1.41 eV, or 26% over the 1.12 measured at room temperature, and a start from r²SCAN made seven crystals' gaps 6 to 15% narrower.", "Si": {"valence": -0.55, "conduction": 0.86}}}, "binding_energy_eV": {"against a free F atom": {"with both in charge 0": {"HSE06": 6.19, "HISS": 6.3, "r²SCAN": 6.31}, "at the valence edge": {"HSE06": 5.99, "HISS": 6.0, "r²SCAN": 6.31}, "at mid-gap": {"HSE06": 6.19, "HISS": 6.3, "r²SCAN": 6.31}, "at the conduction edge": {"HSE06": 6.19, "HISS": 6.3, "r²SCAN": 6.31}}, "against interstitial F, as found at one place 6.6 Å into the Si": {"at the valence edge, where HSE06 gives that the charge +1": {"HSE06": 2.74, "r²SCAN": 3.08}, "at mid-gap, where HSE06 gives that the charge +1": {"HSE06": 3.5, "r²SCAN": 3.46}, "at the conduction edge, where HSE06 gives that the charge −1": {"HSE06": 3.55, "r²SCAN": 3.57}}}, "reaction_energy_at_mid-gap_eV": {"exchanging atoms with F₂ molecules": {"HSE06": -5.41, "HISS": -5.66, "r²SCAN": -5.46}, "from HF, giving off 1/2 H₂": {"HSE06": -2.5, "HISS": -2.62, "r²SCAN": -2.64}}, "effect on the gap of Si": {"bare, it has a deep level in the gap; with the passivant, it is neutral across the gap": ["HSE06", "HISS"], "bare, it is neutral across the gap; with the passivant, it is neutral across the gap": ["r²SCAN"]}, "lowest_held_charges_as_the_Fermi_level_rises_through_that_gap": {"bare": {"HSE06": ["+1", "0"], "HISS": ["+1", "0"], "TASK": ["0", "−1"], "r²SCAN": ["0"]}, "passivated": {"HSE06": ["0"], "HISS": ["0"], "r²SCAN": ["0"]}}, "charge_transition_levels_eV": {"bare": {"+1/0": {"HSE06": 0.2, "HISS": 0.31, "TASK": -0.22, "r²SCAN": -0.08}, "0/−1": {"HSE06": 1.13, "HISS": 1.49, "TASK": 0.85, "r²SCAN": 0.87}}, "passivated": "No deep level was found."}, "agreement_of_the_functionals": {"spread_of_the_binding_energy_at_mid-gap": "0.12 eV, or 2% of HSE06's binding energy", "all_give_the_reaction_with_the_elements_one_sign": true, "all_give_one_effect_on_the_gap": false}, "bare_at_mid-gap_in_HSE06": [{"charge": "0", "net_spin_moment_mu_B": 1, "atoms": [{"atom": "Si4", "bonds_angstrom": {"O108": 1.645, "Si10": 2.325, "Si15": 2.33}, "bond_angles_degrees": [105.2, 105.4, 111.2], "iao_charge": 0.54, "iao_charge_in_the_clean_stack": 0.69}], "largest_move_of_a_host_atom_angstrom": {"within 5 Å": 0.04, "beyond": 0.01}, "hirshfeld_spins": {"Si4": 0.59}, "hyperfine_couplings_MHz": [{"atom": "Si4", "isotope": "Si-29", "isotropic": -461.4, "principal_values": [-592.5, -397.4, -394.3]}, {"atom": "Si15", "isotope": "Si-29", "isotropic": -34.5, "principal_values": [-48.5, -28.3, -26.7]}, {"atom": "Si10", "isotope": "Si-29", "isotropic": -30.8, "principal_values": [-46.0, -24.0, -22.6]}, {"atom": "O108", "isotope": "O-17", "isotropic": -28.7, "principal_values": [-44.2, -21.3, -20.5]}], "localised_orbitals": [{"eV": -0.21, "spin": "up", "filling": 1.0, "share_on_the_near_atoms": 0.76, "largest_shares": {"Si4": 0.41, "Si10": 0.08, "Si15": 0.08}}], "included_correction_for_periodic_images_eV": 0.0}], "passivated_in_HSE06": [{"charge": "0", "net_spin_moment_mu_B": 0, "atoms": [{"atom": "F290", "bonds_angstrom": {"Si4": 1.593}, "iao_charge": -0.53}, {"atom": "Si4", "bonds_angstrom": {"F290": 1.593, "O108": 1.627, "Si10": 2.321, "Si15": 2.328}, "bond_angles_degrees": [105.9, 106.4, 108.1, 111.7, 112.1, 112.2], "iao_charge": 1.16, "iao_charge_in_the_clean_stack": 0.69}], "new_bonds_angstrom": {"Si4–F290": 1.59}, "largest_move_of_a_host_atom_angstrom": {"within 5 Å": 0.06, "beyond": 0.01}, "included_correction_for_periodic_images_eV": 0.0, "near_atoms_angstrom": {"Si4": [-0.34, -0.32, 0.64], "F290": [0.34, 0.32, -0.64], "O108": [-1.42, -1.43, 0.15], "Si10": [-1.52, 1.24, 1.9], "Si15": [1.21, -1.49, 1.93], "Si3": [-2.52, -2.61, 0.46], "O117": [1.86, -3.12, -0.8], "O123": [-0.36, -2.99, -2.24], "Si7": [2.68, -2.63, 0.51], "O111": [-3.04, 2.17, -0.86], "Si1": [-2.6, 2.82, 0.57], "Si18": [-0.08, 2.59, 3.16], "O109": [3.79, -1.53, 0.05], "Si23": [2.53, -0.07, 3.25], "O115": [3.23, 2.4, -1.06], "Si19": [-2.96, -0.17, 3.11], "Si20": [-0.15, -2.88, 3.25], "O113": [-2.75, -3.27, -1.02], "Si5": [3.18, 3.01, 0.49]}}], "run_times": ["r²SCAN relaxation in our DFT code, 30 runs (288 to 290 atoms): 139 to 983 s each on 16 vCPUs (AMD EPYC, Intel Xeon, Intel Xeon 6975P-C).", "search of the defect's forms with the learned potential PET-MAD, 5 runs (288 to 290 atoms): 205 to 405 s each on 16 vCPUs (AMD EPYC, Intel Xeon).", "r²SCAN single point with a search for lower states in our DFT code, 7 runs (288 to 290 atoms): 187 to 774 s each on 32 vCPUs (AMD EPYC, AMD EPYC 9755, Intel Xeon).", "r²SCAN rough single points on the proposed forms in our DFT code, 11 runs (288 to 290 atoms): 95 to 862 s each on 16 vCPUs (AMD EPYC, Intel Xeon).", "HSE06 relaxation in our DFT code, 6 runs (289 to 290 atoms): 627 to 4,828 s each on 32 vCPUs (AMD EPYC, Intel Xeon).", "HSE06 single point with a search for lower states in our DFT code, 4 runs (288 to 289 atoms): 67 to 73 s each on one H200.", "HSE06 relaxation in our DFT code, 3 runs (288 atoms): 31 to 47 s each on one H200.", "HISS single point with a search for lower states in our DFT code, 4 runs (288 to 289 atoms): 87 to 122 s each on one H200.", "TASK single point with a search for lower states in our DFT code, 4 runs (288 to 289 atoms): 192 to 468 s each on 32 vCPUs (AMD EPYC).", "relaxations with a learned potential, and not DFT, 6 runs (289 to 290 atoms): 6 to 15 s each on one shared H100.", "HSE06 single point with a search for lower states in our DFT code (289 atoms): 1,373 s on 60 vCPUs (AMD EPYC).", "HISS single point with a search for lower states in our DFT code (289 atoms): 2,562 s on 60 vCPUs (Intel Xeon).", "HSE06 relaxation in our DFT code (290 atoms): 39 s on one H100.", "HSE06 single point with a search for lower states in our DFT code, 3 runs (290 atoms): 68 to 77 s each on one H100."]}